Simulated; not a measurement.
{"formula": "HgCl2", "space_group": "Pnma", "property": "a U for most anions' p and metals' d shells, and the gap", "method": {"name": "ACBN0, starting from the crystal as relaxed in r²SCAN+rVV10", "program": "Octopus 16.4; Quantum ESPRESSO 7.5", "run_in": "PBEsol+U by ACBN0", "as_run": ["Octopus calculated a U, less its J, for each shell below, from its own orbitals and occupations by ACBN0, self-consistently in PBEsol, without spin or spin–orbit coupling and with no atom moved."], "by_quantity": ["band gap: PBEsol with ACBN0's U's"], "in_general": "ACBN0 gives most anions' p shells and most metals' filled or filling d shells a U, from their Hartree–Fock energy, self-consistently in PBEsol without spin–orbit coupling. Its orbitals aren't orthogonalised, which can change gaps by 1 eV. A magnet starts from its ground state's order, and its orbitals' states aren't searched. On 67 crystals, four magnetic, our tests missed measured gaps by 0.5 eV on average, and by up to 2.4. Octopus calculates the U's and the bands, and Quantum ESPRESSO checks the gap with the same U's. Our own scripts read the gaps from them."}, "notes": ["Octopus calculated a U, less its J, for each shell below, from its own orbitals and occupations by ACBN0, self-consistently in PBEsol, without spin or spin–orbit coupling and with no atom moved.", "The band edges were sought on the k-mesh, and at the ground state's own edges and nearest valleys."], "structure": {"cell": {"a": 12.642, "b": 5.863, "c": 4.269}, "sites": [["Hg", "4c", 0.1249, 0.25, 0.0462], ["Cl", "4c", 0.2676, 0.25, 0.3831], ["Cl", "4c", 0.4833, 0.25, 0.7941]], "relaxed_in": "r²SCAN+rVV10", "starting_structure": "a measured one from the Crystallography Open Database"}, "values": {"band_gap_by_ACBN0_in_eV": 4.03, "mean_U_of_the_most_electronegative_anion's_p_shell_by_ACBN0_in_eV": 5.2}, "notes_on_the_results": {"notes": ["Hubbard U: Hg 5d 8.96, Cl1 3p 5.13 and Cl2 3p 5.21 eV. No other shell gets one. A state counts towards a U by its share on that shell, so the U is smaller, often by half, where the shell's band mixes with another.", "Band gap: those U's give 4.03 eV (Quantum ESPRESSO, which checks it, gives 4.04 eV). It is direct. In plain PBEsol, on the same structure, the gap is 2.64 eV."]}, "run_times": {"this_calculation": ["Octopus, PBEsol ACBN0 self-consistent DFT+U ground state with a second run without U (12 atoms, 32 k-points, 26×36×74 real-space grid): 8.6 min on 16 vCPUs (AMD EPYC)."]}}